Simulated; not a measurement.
{"formula": "In2S3", "space_group": "I4_1/amd", "property": "vacancy", "of": {"defect": "S vacancy", "site": ["S", "16h", 0, 0.0066, 0.7493], "charge": 0}, "method": {"name": "r²SCAN supercell, relaxed in a fixed cell", "program": "dft", "known_error": "In 25 pure metals the vacancy's energy was 0.3 eV from the measured one on average and up to 1.1 eV off, and five vacancies other than O's in compounds with a gap were 0.2 to 1.1 eV too low; no alloy or metallic compound was checked, and of magnetic compounds only two oxides, whose O vacancies were 0.3 and 0.9 eV too high."}, "notes": ["It is in a supercell of 80 atoms that repeats every 10.9 Å.", "In the compound the chemical potential of S is at most its element's, and wherever it is lower, the vacancy costs less by as much.", "Only the neutral defect was calculated, though in a crystal with a gap a charged one may cost less.", "An element's sites are numbered in the order in which the structure lists them.", "The remaining notes are on the crystal's structure and ground state.", "The gap in r²SCAN is typically 20 to 30% too narrow, by our tests."], "values": {"formation_energy_with_its_atom_put_in_its_element_eV": 2.07, "the_same_with_no_atom_moved_eV": 3.18, "element_as": "orthorhombic S₈ (space group Fddd)", "change_of_net_moment_muB": 0.0}, "structure": {"origin_choice": 2, "cell": {"a": 7.678, "c": 32.653}, "sites": [["In", "8c", 0, 0, 0], ["In", "8e", 0, 0.25, 0.2045], ["In", "16h", 0, 0.018, 0.6679], ["S", "16h", 0, 0.0066, 0.7493], ["S", "16h", 0, 0.0118, 0.0778], ["S", "16h", 0, 0.0217, 0.4129]], "relaxed_in": "r²SCAN", "starting_structure": "a measured one from the Crystallography Open Database"}, "ground_state": {"method": "r²SCAN", "program": "dft", "energy_above_hull_meV_per_atom": 0, "magnetic_order": "none"}, "notes_on_the_results": {"notes": ["Of the sites that DFT relaxed, the cheapest is S1.", "Relaxing moves the nearest atoms: 4 In by between 0.80 Å inwards and 0.24 Å outwards.", "The crystal's gap in r²SCAN is 1.40 eV, and the vacancy leaves no level deep in it, and no free electrons or holes. Its filled levels lie up to about 0.2 eV above the valence band, so any electrons that it frees lie there or lower.", "A learned potential (PET-OMat) gave DFT its first guesses, and found no other low minimum by pushing the atoms around this vacancy. From the undistorted crystal, DFT reached the same energy. Also relaxed: S3, 0.12 eV higher (its largest move is In's 0.76 Å); S2, 0.28 eV higher (its largest move is In's 1.09 Å, its shortest new contact is In–In at 3.11 Å and its highest filled level lies about 0.5 eV above the valence band)."]}, "run_times": {"this_property": ["The learned potential PET-OMat, relaxations of a supercell with a vacancy (79 atoms, 3 defect positions): 57 s on 16 vCPUs (AMD EPYC).", "r²SCAN relaxation in a fixed cell, 7 runs (6 k-points): from 52 s (79 atoms, 5 steps) to 3.4 min (79 atoms, 17 steps) on 16 vCPUs (AMD EPYC), summing to 11 min.", "r²SCAN single point, 18 runs: from 15 s (40 atoms, 30 k-points) to 92 s (79 atoms, 6 k-points, spin-polarised) on 16 vCPUs (AMD EPYC), summing to 17 min.", "r²SCAN single point (40 atoms, 12 k-points): 21 s on 4 vCPUs (AMD EPYC).", "Together these used 7.7 vCPU-hours.", "Its runs, timed or not, include those on the perfect crystal, but not any shared ones behind its element's energy."]}}